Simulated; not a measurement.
{"material": "bilayer TaNi₂S₃", "family": "van der Waals bilayers", "design": {"layer": "TaNi2S3"}, "joint": "bilayer TaNi₂S₃", "method": "Two layers in vacuum, at 0 K, with their atoms and lattice relaxed in r²SCAN+rVV10 (PAW, 500 eV, and 700 eV for the lattice). They are also pressed up to 1.2 Å closer and relaxed again, and the lower minimum is kept. Stiffnesses are those between the layers' centres of mass, with each plane of atoms free to move as a whole, and that for shear is the mean of two directions. The parted layers keep the joint's lattice. Where a crystal has two unlike gaps that alternate, only one is calculated. Band gaps are found on a k-mesh, where any spin–orbit shift is r²SCAN's, and any shift to HSE06 is interpolated from a mesh that may be coarser. Energies and forces have no spin–orbit coupling or dipole correction. No other stacking, magnetic order or charge-density wave is sought.", "check_against_measurements": {"summary": "Against the shear modes of few-layer graphene, hBN and 18 stacks of chalcogenides, measured by Raman scattering or pump and probe, the mean shear stiffness was 38% off in a change between two of them, and it met the check's bar only without Bi₂Te₃ (Zhao et al., 2014), which had been set aside beforehand. It was too low in every case, and by 26 to 62% in the tellurides, among them MnBi₂Te₄ (Bartram et al., 2022), the only magnet or ternary, and one crystal's softer direction was threefold off (Froehlicher et al., 2017). Against breathing modes the normal stiffness was too low in 17 of 20 crystals, and most of its error is from Bi₂Te₃ and MnBi₂Te₄, whose measurements others contradict. The gap was 0.15 Å wider on average than 26 bulk crystals' (Crystallography Open Database), or 0.08 Å without the four whose outermost atoms are pnictogens. The work of separation missed its bar, and at 0.19 J/m² off in a change did no better than predicting none.", "properties": {"shear stiffness": {"bar": "met", "least_change_taken_as_resolved": "40%"}, "normal stiffness": {"bar": "missed, with an error in a change of 76% on all 20 crystals, against a bar of 28%, and 104% for predicting no change", "least_change_taken_as_resolved": "80%"}, "gap between the layers": {"bar": "missed, with an error in a change of 0.33 Å, against a bar of 0.15, and 0.64 for predicting no change", "least_change_taken_as_resolved": "0.35 Å"}}, "failed": {"work of separation": "an error in a change of 0.19 J/m², against a bar of 0.10 and 0.19 for predicting no change"}}, "start": "The layers began as they lie in a library's structure of the crystal, which a learned potential had relaxed. The library doesn't list that structure as measured. Their gap began at 3.08 Å. Once relaxed, they were pressed 1.2 Å closer and relaxed again, which led to the same energy, within 0.002 J/m².", "spins": "The spins began parallel. The cell's moment is 1.51 μB.", "k_mesh": [16, 6], "values": {"normal_stiffness_GPa_per_nm": 69.1, "breathing_mode_per_cm": 32.4, "breathing_mode_share_of_rigid_motion": 0.99, "shear_stiffness_GPa_per_nm": 16.8, "shear_modes_per_cm": [14.7, 16.9], "gap_between_outermost_nuclei_angstrom": 2.694, "nearest_atoms": "S–S", "nearest_distance_angstrom": 3.41, "work_of_separation_J_per_m2": 0.348, "rigid_pull_angstrom_and_J_per_m2": [[-0.3605, 0.0683], [-0.1805, 0.0145], [-0.0005, 0.0], [0.1795, 0.0101], [0.3595, 0.0339], [0.5395, 0.0641], [0.7195, 0.0961], [0.8995, 0.1271], [1.0795, 0.1557]], "one_layer_as_it_lies_in_the_joint": {"method": "r²SCAN+rVV10 without spin–orbit coupling", "band_gap_eV": 0}, "bilayer": {"method": "r²SCAN+rVV10 without spin–orbit coupling", "band_gap_eV": 0}}, "structure_before_relaxing": {"lattice_angstrom": [[3.4748, 0.0, 0.0], [0.0, 10.3665, 0.0], [0.0, 0.0, 25.92]], "symbols": ["Ta", "S", "S", "Ni", "Ni", "S", "S", "Ni", "Ta", "Ni", "S", "S", "Ta", "S", "S", "Ni", "Ni", "S", "S", "Ni", "Ta", "Ni", "S", "S"], "positions_angstrom": [[2.606, 4.517, 9.981], [0.869, 5.78, 11.419], [2.606, 2.47, 11.188], [0.869, 6.383, 8.997], [0.869, 2.445, 9.805], [0.869, 4.202, 8.267], [2.606, 7.637, 8.228], [2.606, 7.034, 10.65], [0.869, 8.899, 9.666], [2.606, 0.605, 9.841], [0.869, 0.58, 8.458], [2.606, 9.214, 11.379], [2.606, 1.467, 16.254], [0.869, 2.73, 17.692], [2.606, 9.787, 17.462], [0.869, 3.333, 15.27], [0.869, 9.762, 16.079], [0.869, 1.152, 14.541], [2.606, 4.587, 14.501], [2.606, 3.984, 16.923], [0.869, 5.849, 15.939], [2.606, 7.921, 16.115], [0.869, 7.896, 14.732], [2.606, 6.164, 17.653]], "layer": [0, 0, 0, 0, 0, 0, 0, 0, 0, 0, 0, 0, 1, 1, 1, 1, 1, 1, 1, 1, 1, 1, 1, 1]}, "structure": {"lattice_angstrom": [[3.4318, 0.0, 0.0], [0.0, 10.2473, 0.0], [0.0, 0.0, 25.92]], "symbols": ["Ta", "S", "S", "Ni", "Ni", "S", "S", "Ni", "Ta", "Ni", "S", "S", "Ta", "S", "S", "Ni", "Ni", "S", "S", "Ni", "Ta", "Ni", "S", "S"], "positions_angstrom": [[2.574, 4.467, 10.187], [0.858, 5.721, 11.613], [2.574, 2.45, 11.406], [0.858, 6.324, 9.185], [0.858, 2.41, 10.015], [0.858, 4.127, 8.475], [2.574, 7.538, 8.428], [2.574, 6.942, 10.878], [0.858, 8.788, 9.875], [2.574, 0.597, 10.053], [0.858, 0.551, 8.654], [2.574, 9.132, 11.591], [2.574, 1.459, 16.045], [0.858, 2.71, 17.493], [2.574, 9.696, 17.266], [0.858, 3.305, 15.042], [0.858, 9.65, 15.867], [0.858, 1.115, 14.33], [2.574, 4.526, 14.307], [2.574, 3.923, 16.736], [0.858, 5.781, 15.734], [2.574, 7.838, 15.906], [0.858, 7.797, 14.514], [2.574, 6.121, 17.446]], "layer": [0, 0, 0, 0, 0, 0, 0, 0, 0, 0, 0, 0, 1, 1, 1, 1, 1, 1, 1, 1, 1, 1, 1, 1]}, "run_times": ["r²SCAN+rVV10 relaxation of the lattice in the DFT code, 2 runs (24 atoms): 1,762 to 2,930 s each on 16 vCPUs (AMD EPYC, Intel Xeon).", "r²SCAN+rVV10 relaxation, 3 runs (12 to 24 atoms): 65 to 409 s each on 16 vCPUs (AMD EPYC).", "r²SCAN+rVV10 single points, 31 runs (24 atoms): 65 to 233 s each on 16 vCPUs (AMD EPYC).", "a step, with no result, 2 runs: 656 to 837 s each on 16 vCPUs (AMD EPYC).", "r²SCAN+rVV10 relaxation of the lattice in the DFT code, 3 runs (24 atoms): 1,214 to 4,357 s each on 16 vCPUs (AMD EPYC).", "r²SCAN+rVV10 relaxation, 3 runs (12 to 24 atoms): 213 to 609 s each on 16 vCPUs (AMD EPYC).", "r²SCAN+rVV10 single points, 90 runs (24 atoms): 177 to 1,071 s each on 16 vCPUs (AMD EPYC, Intel Xeon).", "r²SCAN+rVV10 band edges, 2 runs (12 to 24 atoms): 79 to 125 s each on 16 vCPUs (AMD EPYC)."]}